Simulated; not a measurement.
{"formula": "(UO2)2(C2O4)(OH)2·2H2O", "space_group": "P-1", "property": "effective masses", "method": {"name": "r²SCAN+rVV10 without spin–orbit coupling or phonons, as the bare bands' conductivity masses, averaged over each edge's carriers at 300 K", "program": "The DFT code and BoltzTraP2 26.3.1"}, "notes": ["A carrier's mass is the harmonic mean over directions.", "The distance to the next band is the least at one k-point, among the states within 0.1 eV of the edge.", "A density-of-states mass gives the effective density of states at 300 K, and can lie under the conductivity mass where a band isn't parabolic.", "Values are capped at 50 mₑ. A heavier mass is only rough, and the interpolation's noise can make it far too light.", "In reality an actinide's 5f bands are much changed by spin–orbit coupling and by correlation, which are left out, so the figures for any edge that is made of them are only a rough guide.", "Coordinates of k are in the reciprocal axes of the conventional cell.", "The remaining notes are on the crystal's structure and ground state.", "Where empty 5f levels set the gap, that in r²SCAN+rVV10 can be far narrower than a hybrid functional's, and we haven't tested it against measurement.", "With spin–orbit coupling a gap in r²SCAN+rVV10 is usually too narrow, so it needn't be nearer the real one than the gap without."], "caution": "Some of these results are doubtful; see the notes after them.", "structure": {"cell": {"a": 5.465, "b": 6.027, "c": 7.703, "alpha": 85.43, "beta": 90.59, "gamma": 83.55}, "sites": [["U", "2i", 0.1363, 0.1539, 0.297], ["H", "2i", 0.0304, 0.647, 0.3149], ["H", "2i", 0.1453, 0.3984, 0.8478], ["H", "2i", 0.2955, 0.7498, 0.4993], ["C", "2i", 0.476, 0.1156, 0.9511], ["O", "2i", 0.0221, 0.467, 0.7601], ["O", "2i", 0.1151, 0.9165, 0.8276], ["O", "2i", 0.1251, 0.8038, 0.4651], ["O", "2i", 0.3282, 0.2576, 0.0205], ["O", "2i", 0.3797, 0.2402, 0.4232], ["O", "2i", 0.4165, 0.854, 0.189]], "relaxed_in": "r²SCAN+rVV10", "starting_structure": "a measured one from the Crystallography Open Database"}, "values": {"electron_mass_mₑ": 42, "electron_masses_by_direction_mₑ": {"along [10−1]": 15, "at 4° from b": "over 50", "at 20° from [101]": "over 50"}, "electron_density_of_states_mass_mₑ": 35, "effective_density_of_conduction_states_at_300_K_per_cm3": 5.3e+21, "conduction_bottom_at": "zone-boundary point k = (0, 0, 0.5)", "distance_to_the_next_conduction_band_eV": 0.0, "hole_mass_mₑ": 3.8, "hole_masses_by_direction_mₑ": {"at 2° from [10−1]": 1.7, "at 3° from b": 7.3, "at 18° from [101]": 21}, "hole_density_of_states_mass_mₑ": 5.1, "effective_density_of_valence_states_at_300_K_per_cm3": 2.9e+20, "valence_top_at": "zone-boundary point k = (0.5, 0.5, 0.5)", "distance_to_the_next_valence_band_eV": 0.32}, "ground_state": {"method": "r²SCAN+rVV10", "program": "dft", "energy_above_hull_meV_per_atom": 43, "magnetic_order": "none"}, "notes_on_the_results": {"notes": ["Electrons, whose edge lies at the zone-boundary point k = (0, 0, 0.5): 14.7 mₑ along [10−1], 400 at 4° from b and over 920 at 20° from [101], with a harmonic mean of 42.0. Their density-of-states mass, with all bands and valleys, is 35.4 mₑ. At the edge's own wavevector, the next band lies 0.06 eV higher. Among the states within 0.1 eV of the edge, that vertical distance falls to zero.", "A check of the slopes at some points suggests that the interpolation makes the electrons about 9% too heavy."], "on_the_method": {"known_error": "We have no test on bands as narrow as its electrons' and holes', whose masses depend strongly on the functional, and whose real carriers often hop as small polarons."}}, "run_times": {"this_property": ["r²SCAN+rVV10 single point with band energies, 6 runs (22 atoms, 36 k-points): from 10 s (bands at 1 k-point) to 30 s (bands at 320 k-points) on 16 vCPUs (AMD EPYC), summing to 2.0 min.", "BoltzTraP2, band interpolation and Boltzmann transport (22 atoms, 10 bands, 528 irreducible k-points): 12 s on 4 vCPUs (Intel Xeon).", "Together these used 33 vCPU-minutes."]}}